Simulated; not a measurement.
{"formula": "Ag3BO3", "space_group": "R-3c", "property": "doping limits", "method": {"name": "r²SCAN supercells of the charged native defects, at one k-point, corrected for their size, and set against HSE06's band edges", "program": "VASP 6.6.1, with our DFT code for the band edges and the permittivity, and pydefect 0.10.1 for the correction", "known_error": "Where two crystals' limits differed by 0.75 eV or more, the one with the lower value had reached the higher measured carrier density in 26 of 26 p-type pairs, mostly against three oxides, and 36 of 47 n-type ones, and in wide gaps the limits can be too hopeful by 0.7 eV or more."}, "notes": ["The limits are from vacancies of Ag, B and O; the vacancy of a whole BO₃ ion; interstitial Ag, B and O; the antisites O on Ag, O on B, Ag on O and B on O. Net charges are in brackets, with any spin. With its electrons paired, each is taken at its usual charges, or, if it has none, at growing charges of both signs, up to one that is too great for it, and beyond 4 only as far as its ions' full charges lead. Unpaired electrons are tried where one of those states has a level for them. A listed state needn't be the defect's stable one anywhere in the gap, and at a high charge may include carriers that the host traps beside it. No molecular ion was calculated as an interstitial. The supercell has 56 atoms, and its images lie 9.9 Å apart. There, at one mean-value k-point, away from Γ, VASP relaxed 64 defect structures with PBEsol, and then, with r²SCAN, each defect's best at each charge that it held. A relaxation stops, often at its first step in the second functional, once it is predicted to gain under 4 meV more in the first or 8 meV in the second, and that gain is counted. One that runs out of steps may have up to 50 meV left. The size correction (after Kumagai and Oba) uses a static permittivity of 9.0 to 14.2 by axis.", "A limit is the Fermi level at which the first of these native defects costs nothing, and says nothing of whether a dopant dissolves or is shallow.", "The remaining notes are on the crystal's structure and ground state.", "r²SCAN puts Cu's and Ag's filled d levels too high, so such a compound's gap is typically 0.8 to 1.5 eV too narrow, and can close."], "values": {"host_band_gap_eV": 2.21, "p_type_limit_above_valence_band_eV": -0.08, "n_type_limit_below_conduction_band_eV": 0.37, "growth_for_these_limits": "the one that needs the least gas"}, "structure": {"cell": {"a": 9.93, "c": 13.399}, "sites": [["Ag", "36f", 0.0025, 0.4945, 0.1232], ["B", "12c", 0, 0, 0.1252], ["O", "36f", 0.0093, 0.143, 0.1247]], "relaxed_in": "r²SCAN", "starting_structure": "a measured one from the Crystallography Open Database"}, "ground_state": {"method": "r²SCAN", "program": "our DFT code", "energy_above_hull_meV_per_atom": 0, "magnetic_order": "none"}, "notes_on_the_results": {"notes": ["Aligned by the mean electrostatic potential, HSE06's valence-band top lies 0.73 eV below r²SCAN's, and its conduction-band bottom 0.28 eV above r²SCAN's, whose gap is 1.20 eV with the supercell's settings. The chemical potentials are bounded by the crystal's competing phases, calculated in our DFT code with r²SCAN at 0 K, and by O₂ at 1000 K and 1 bar, with free energies from CODATA and the NIST-JANAF tables. Any lower form of its own formula is ignored.", "p-type limit: −0.08 eV, counted from the valence-band top into the gap, and so inside the band. Only with the Fermi level there would interstitial Ag (+) cost nothing. By HSE06's edges that is too near the edge to tell whether p-type doping is hindered. This is with chemical potentials, counted from the elements at 0 K, of −0.06 eV for Ag, −5.99 eV for B and −0.35 eV for O, in equilibrium with solid AgBO₂ from the Materials Project, solid Ag₃O from the Materials Project and solid Ag₃B₅O₉ from the Materials Project. By these energies the crystal can't form from O₂ at 1000 K and 1 bar (−1.10 eV for O), so the growth that needs the least of that gas is taken, whether or not it is the best. For p-type doping it is usually the worst.", "In that growth, with the Fermi level at the valence-band top, the formation energies, in the order in which the donors would pin it, are 0.08 eV for interstitial Ag (+), 1.08 eV for the O vacancy (2+), 2.10 eV for Ag on O (2+, spin 1/2), 2.45 eV for O on B (2+, spin 1/2), 4.15 eV for O on Ag (3+), 4.58 eV for O on B (3+), 3.49 eV for O on Ag (2+, spin 1/2), 2.16 eV for the O vacancy (+, spin 1/2), 2.21 eV for O on B (+), 7.40 eV for B on O (3+), 2.53 eV for O on Ag (+, spin 1), 2.68 eV for Ag on O (+), 7.62 eV for B on O (2+, spin 1/2) and 8.13 eV for B on O (+). Where a defect costs more at a greater charge, by these energies it never takes that charge with the Fermi level in the gap. For the BO₃ vacancy (3+), interstitial B (3+) and Ag on O (3+) there is only a rough estimate from PBEsol, by which each would pin the Fermi level later. Interstitial Ag (+) has 2 O at 2.26 Å and 4 Ag at 2.68 Å, and 2 Ag atoms have moved 0.8 Å away from it.", "n-type limit: 0.37 eV, counted from the conduction-band bottom into the gap. With the Fermi level there, interstitial O (2−) costs nothing. This is in the same growth.", "In that growth, with the Fermi level at the conduction-band bottom, the formation energies, in the order in which the acceptors would pin it, are −0.75 eV for interstitial O (2−), −0.22 eV for the Ag vacancy (−), 1.46 eV for the B vacancy (3−), 1.61 eV for the B vacancy (2−, spin 1/2), 0.84 eV for interstitial O (−, spin 1/2), 1.47 eV for O on Ag (−), 2.57 eV for O on B (−) and 10.38 eV for B on O (−). For O on Ag (3−), O on B (3−), O on B (5−), Ag on O (−), Ag on O (3−), a lower form of B on O (−), B on O (3−) and B on O (2−) there is only a rough estimate from PBEsol, by which each would pin the Fermi level later. Interstitial O (2−) has 2 B at 1.47 Å.", "B on O (5+) and B on O (4+) are left out, since each doesn't hold that charge here, and takes electrons from the valence band or from distant atoms. Whether a defect holds a charge was tested only in PBEsol or r²SCAN, so a state that is left out might be held with the Fermi level between r²SCAN's band edge and HSE06's. The p-type limit lies beyond r²SCAN's own band edge, so such a state could pin the Fermi level sooner. A hole or an electron in a wide orbital that is made of a band's own states is taken to move with that band's edge from r²SCAN to HSE06. The formation energies above include that change, which is 0.73 eV for O on Ag (+, spin 1), 2.92 eV for O on Ag (3+), 2.19 eV for O on Ag (2+, spin 1/2), 2.92 eV for O on B (3+), 0.73 eV for O on B (2+, spin 1/2) and 0.73 eV for interstitial O (−, spin 1/2)."]}, "run_times": {"this_property": ["Our DFT code, r²SCAN single point (28 atoms, 32 k-points): 12 s on 4 vCPUs (AMD EPYC).", "Our DFT code, HSE06 single point with band energies (28 atoms, 50 k-points, bands at 2 k-points): 3.4 min on 16 vCPUs (AMD EPYC).", "Our DFT code, r²SCAN single point with band energies (28 atoms, 54 k-points, bands at 4 k-points): 17 s on 4 vCPUs (AMD EPYC).", "Our DFT code, r²SCAN DFPT Γ-point phonons, permittivity and Born charges with their ground state (28 atoms, 80 k-points, further k-points of its own for the field's response): 3.0 min on 16 vCPUs (AMD EPYC).", "pydefect, finite-size charge corrections, 89 runs: 2 to 3 s each on 4 vCPUs, summing to 3.9 min.", "Its runs, timed or not, include those on the perfect crystal, and any on an element, but not those behind its hull of competing phases."]}}